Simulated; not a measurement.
{"film": "amorphous InGaZnO₄", "defect": "one added H", "method": "Plane-wave PAW DFT in VASP 6.6.1, with the potentials In_d, Ga_d_GW, Zn, O and H, at 450 eV, in a periodic amorphous cell of about 72 metal atoms, made self-consistent at the one k-point (¼, ¼, ¼). Each run begins with a rough one in PBEsol, which in a charged cell gives a BRMIX warning, as it starts from neutral atoms. Every run is a single point at a structure that r²SCAN relaxed in our DFT code, in a cell that a learned potential had quenched. A defect's structure is a minimum from a search about one site. It needn't be the lowest there, nor its charge the stable one. The cell has one defect for about 100 O, and a uniform background cancels any charge. Its O are matched to the perfect film's by the least movement, which also names any vacant site, and a distance from the defect is from the nearest of that site and its H. r²SCAN and LAK are meta-GGAs, and HSE06 is a screened hybrid. A shift is a core electron's binding energy, as XPS sees it, less its element's mean in the perfect cell. An initial-state shift has no hole, and is that of the depth of r²SCAN's 1s level, for the metals too. A shift with the hole comes from the cost in total energy of taking an electron from one atom's O 1s, In 3d, Ga 2p or Zn 2p shell and out of the cell, while the valence electrons relax, without spin, and the atoms and the other core electrons are held. That cost less the 1s level's depth is set against its mean over eight O, or two atoms of that metal, drawn at random from the perfect cell, and the difference is added to the initial-state shift. A defect's cell is aligned with the perfect one on the levels of the half of the atoms that lie furthest from the defect. The atoms described are any hydroxyl's O, the nearest metal to any H on metal and, where electrons are trapped, the nearby metal or pair of metals whose spheres gain most s electrons in r²SCAN. Beside an H, those must also match the metals that hold the electrons in our DFT code. If that leaves no O or no metal, the most changed one is added, which is that within 4 Å whose 1s level the defect moves most, up or down. In, Ga and Zn count as bonded to O within 2.65, 2.35 and 2.5 Å, and to H within 2.45, 2.2 and 2.25, and H to O within 1.3.", "film's_making": "The film is modelled by 8 cubic, periodic and stoichiometric cells of 168 atoms, with no surface and no hydrogen of their own. A learned potential cooled each from a melt, at 10 K/ps from 1,900 to 700 K, at no pressure. r²SCAN relaxed the cells to zero pressure, though a cube keeps a shear stress of about 1 GPa, and aged them: it put a vacancy (neutral, and +2) or a proton at each O, or a hydride beside each metal atom, relaxed, undid that and relaxed again, and kept any form that was over 0.04 eV lower with no O–O or metal–metal bond. A wider search can still find lower ones. A sputtered or ALD film isn't made so, and its structure may differ.", "known_errors": "An initial-state shift can have the wrong sign beside a defect: in our first 450 or so defects, r²SCAN's hole added 0.4 to 1.0 eV at a hydroxyl, and took 0.3 to 1.0 eV from a metal with trapped electrons, 0.2 ± 0.1 from a hydride's metal and 0.1 ± 0.2 from an O beside a vacancy. Beside a charged defect that was alone, with no free carriers, the shifts would be roughly 0.2 eV higher for each positive charge and lower for each negative one, which can be 100% of them, and that isn't added. The few drawn atoms leave the zero of the shifts with a hole unsure by about 0.04 eV, or 8% of a shift of 0.5 eV. In five defects' cells, a cutoff of 600 eV or four k-points moved r²SCAN's shifts by at most 0.01 eV, or 2% of their mean size. Between gases, such shifts were within about 5% of those of PySCF with all electrons, though each metal had only two or three gases. No larger cell was tried, and no second code has repeated a film.", "lab_check": "Against hydroxyls' measured O 1s shifts in eight crystalline hydroxides and oxyhydroxides, r²SCAN's were 14% (0.16 eV) off on average, mostly too small, which passes our bar of 25%. LAK's and HSE06's were 12% off. In amorphous InGaZnO₄, ZnGa₂O₄ and ZnAl₂O₄, seven separations of O 1s from a metal's line, less the same in that metal's own oxide, were 92% (0.23 eV) off in r²SCAN, which misses that bar, though the sources themselves scatter by 0.1 to 0.3 eV. The shifts of metal–metal bonds in GaSe and InSe had the right sign and were 33% too small, but are too few for a test. No shift at a vacancy or a hydride was checked.", "series": "XPS shifts: added H atoms in amorphous InGaZnO₄", "cell": {"name": "cell 7, site 105", "atoms_with_no_defect": "In24 Ga24 Zn24 O96", "side_Å": 12.85, "film's_density_g/cm³": 5.84}, "charge": "+1", "hydrogen_is": "a hydroxyl", "atoms_within_4_Å_of_the_defect_or_described_below,_by_their_numbers_in_this_cell,_xyz_in_Å": "H 168: 0.00 0.00 0.00; O 98: 0.94 -0.06 -0.28; O 120: -1.29 -0.22 1.11; Zn 55: 0.92 -1.68 1.03; Zn 52: 0.81 1.23 -1.90; O 101: -0.90 0.37 -2.27; Zn 53: -0.31 0.68 2.60; In 18: 2.21 1.22 1.09; O 113: -0.41 -2.71 -0.53; O 165: 1.47 -0.30 2.38; In 20: -2.78 0.95 0.17; In 21: -1.09 -1.69 -2.19; O 164: 0.35 2.36 1.81; O 105: -1.73 2.57 -0.56; O 73: 2.11 2.39 -0.63; Ga 31: -2.30 -1.73 1.61; Ga 35: 2.81 -1.22 -1.47; O 114: -0.42 -2.70 2.11; O 86: 2.44 -2.51 0.08; O 145: 1.50 -2.16 -2.50; O 157: 2.55 0.38 -2.62; O 81: 3.72 0.11 -0.38; O 130: -3.73 -1.04 0.52; Ga 28: -2.43 1.15 -2.92; In 5: -0.71 3.87 0.68", "atoms": [{"line": "O 1s of atom 98", "is": "a hydroxyl's O", "neighbours_(and_how_many_O_each_metal_has)": "Zn at 2.07 Å (5 O), Zn at 2.09 Å (5 O), In at 2.26 Å (7 O); H at 0.988 Å", "from_the_defect_Å": 0.99, "in_the_perfect_film": "Zn at 1.95 Å (6 O), Ga at 1.95 Å (6 O), Zn at 2.00 Å (5 O), In at 2.17 Å (7 O)", "moved_from_there_Å": 0.37, "initial-state_shift_in_r²SCAN_eV": 0.22, "of_which_the_change_from_the_perfect_film_eV": 1.0, "shift_with_the_hole_eV": {"r²SCAN": 0.75, "LAK": 0.85, "HSE06": 0.73}}, {"line": "Zn 2p of atom 55", "is": "the most changed metal within 4 Å", "neighbours": "O at 1.97, 1.99, 2.01, 2.09 and 2.30 Å; nearest metal Ga at 2.95 Å", "from_the_defect_Å": 2.18, "in_the_perfect_film": "O at 1.95, 2.06, 2.11, 2.12, 2.22 and 2.27 Å; nearest metal Zn at 2.96 Å", "moved_from_there_Å": 0.37, "initial-state_shift_in_r²SCAN_eV": 0.04, "of_which_the_change_from_the_perfect_film_eV": 0.61, "shift_with_the_hole_eV": {"r²SCAN": 0.1, "LAK": 0.13, "HSE06": 0.1}}], "other_atoms_within_4_Å": {"columns": "the atom (and its neighbours), its distance from the defect in Å, its initial-state shift in r²SCAN, and the change in that from the perfect film, in eV", "rows": ["O 120 (InGaZn, was InGaZn2) 1.72 0.03 0.08", "Zn 52 (5 O) 2.40 -0.11 0.12", "O 101 (InGaZn) 2.48 -0.02 -0.07", "Zn 53 (5 O, was 4 O) 2.71 -0.01 -0.05", "In 18 (7 O) 2.75 0.16 0.14", "O 113 (In2GaZn) 2.79 0.25 0.10", "O 165 (In2Zn2) 2.81 0.01 0.10", "In 20 (5 O) 2.94 -0.04 0.00", "In 21 (4 O, was 5 O) 2.97 -0.27 0.06", "O 164 (In3Zn) 2.99 -0.01 0.03", "O 105 (In2Zn) 3.15 -0.50 0.07", "O 73 (In2GaZn) 3.25 -0.18 0.15", "Ga 31 (5 O) 3.29 0.34 0.03", "Ga 35 (5 O, was 6 O) 3.40 0.45 0.53", "O 114 (InGa2Zn) 3.45 0.48 0.10", "O 86 (InGa2Zn) 3.50 0.20 0.45", "O 145 (InGa2, was In2Ga2) 3.62 0.06 0.16", "O 157 (InGaZn2) 3.68 0.12 0.37", "O 81 (In2Ga2) 3.74 0.43 0.53", "O 130 (InGaZn2) 3.91 0.28 0.02", "Ga 28 (4 O) 3.97 -0.03 0.04", "In 5 (5 O) 3.99 -0.20 0.09"]}, "initial-state_shifts_in_r²SCAN_of_the_cell's_95_O_other_than_a_hydroxyl's": {"mean_change_from_the_perfect_film_of_the_13_within_4_Å_eV": 0.16, "greatest_eV": {"here": 0.88, "at_the_same_sites_in_the_perfect_film": 0.81}, "number_over_+0.8_eV": {"here": 2, "at_the_same_sites_in_the_perfect_film": 1}}, "rough_addition_to_the_shifts_beside_the_defect_if_it_were_alone,_with_no_background_or_free_carriers,_as_a_point_charge_in_the_film's_calculated_static_permittivity_eV": 0.2, "mean_seconds_for_one_hole_on_16_vCPUs,_with_the_last_two_starting_from_r²SCAN's_orbitals": {"the start in PBEsol": 212, "r²SCAN": 374, "LAK": 441, "HSE06": 2602}, "run_times": ["r²SCAN ground state, with core levels and field gradients, in VASP, 2 runs (168 to 169 atoms): 504 to 541 s each on 16 vCPUs (AMD EPYC, Intel Xeon).", "single points with a core hole in r²SCAN, then LAK, then HSE06, in VASP, 2 runs (169 atoms): 2,780 to 4,483 s each on 16 vCPUs (AMD EPYC).", "LAK ground state, with core levels and field gradients, in VASP (169 atoms): 1,116 s on 16 vCPUs (AMD EPYC).", "HSE06 ground state, with core levels and field gradients, in VASP (169 atoms): 2,037 s on 16 vCPUs (Intel Xeon)."]}